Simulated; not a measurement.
{"subject": "A step of wet etching: the Si–Si bond of Si(SiH₃)(OH)₂–SiH₃, attacked in water by HO₂⁻, keeping its O–O bond, with 3 further water molecules", "context": "The cluster is a free molecule that stands for one site of silicon, with no lattice to hold it. The etchant is met in the SC-1 clean. Clusters and etchants are crossed systematically, so this needn't be a workable etch, and one step's rate isn't a film's etch rate.", "cluster_smiles": "O[Si:1](O)([SiH3])[SiH3:2]", "etchant_smiles": "[O-:3]O", "numbered_atoms": "1 is the centre, 2 leaves it, and 3 or an atom like it attacks. Protons on N, O, S and halogens are free to move, so the names are of the starting forms.", "total_charge": -1, "method": {"search": "A learned potential (OrbMol-v2), with a correction for the solvent that we fitted to DFT, searched at random for the complexes, intermediates and saddles, with protons passing directly or by way of the other molecules. It kept only paths on which the named etchant breaks the named bond, though a water may bind the centre too, and which leave the cluster's other bonds whole. So an attack by another of the molecules, on another bond or on a capping group may be faster. Most of that search ran on a quicker network that we taught to copy the potential, which then refined the lowest. All structures are closed shells, so no path by way of radicals, or of the solid's own electrons and holes, was searched.", "structures_and_vibrations": "B3LYP-D4 in PySCF, in a C-PCM continuum of water with SMD's radii (but at least 2 Å for metals), then converged the lowest candidates, followed each saddle downhill to both its ends by relaxations in short steps, and gave the vibrations, by differences of its forces. Its basis is def2-SVP on H to F, and def2-TZVP on heavier atoms without the main groups' f functions, with diffuse functions on N, chalcogens and halogens. Every structure, vibration and energy here is from DFT or beyond. ", "energies": "Final energies are single points by PySCF, in the def2-TZVPD basis with density fitting, in SMD's continuum of water at 25 °C, with SMD18's radii for Br and I and at least 2 Å for each metal. Elements past Kr have def2's scalar-relativistic core potentials, and there is no other relativity, no spin–orbit coupling and no counterpoise correction. The second continuum is C-PCM, with 1.2 times the van der Waals radii (1.32 Å for H, and at least 2.4 Å for metals) and no surface tensions. The values in a vacuum are on the same structures. There most ions with two or more negative charges don't bind their last electrons, which only the basis holds in. CCSD(T) is a composite estimate of its basis limit in a vacuum, with ωB97M-V's solvation energy added: Hartree–Fock in quadruple zeta, MP2's correlation extrapolated from triple and quadruple zeta (both by PySCF), and Psi4's DLPNO-CCSD(T) less its local MP2 in triple zeta, with its normal cut-offs, but for a tight one on pairs and looser ones on triples. The bases are jun-cc-pV(n+d)Z for H, B to F and Al to Cl, cc-pwCVnZ for the d block, and aug-cc-pwCVnZ less its highest diffuse shell for the heavier p block, with core potentials from Cu on. The d block's outer cores and the heavier p block's d shells are correlated, and other cores are frozen. On 14 small reactions of ours, the local approximation was 0.014 eV (0.6% of their mean size) from canonical CCSD(T) on average, and at most 0.04 eV (3%), and bound every complex a little too weakly.", "charges_and_bond_orders": "Charges, Wiberg's bond orders (both in intrinsic atomic orbitals) and frontier levels are ωB97M-V's in SMD. Atoms are numbered by their lines in that point's own structure, and angles are in degrees.", "free_energies": "A free energy adds to each method's energy the zero-point and thermal terms of a rigid rotor and harmonic oscillator, with Grimme's free-rotor entropy for soft modes, at 1 mol/L. Each state is the lowest arrangement that was found for it, with no symmetry number or entropy of conformers, so values are for one bond. Changes of conformer and of hydrogen bonds, the moves of protons away from an intermediate's centre or within the reactants' and products' complexes, and a metal's uptake of water are all taken to be fast.", "barriers_and_rates": "The barrier is the largest rise in free energy along the path, from the separate reactants, their complex, or any intermediate that is reached before that rise's top. B3LYP-D4, with estimated thermal terms, judges which minima off the path are so reached. But where such a minimum seemed deep enough to raise the barrier, and its way in lay within about 30 kJ/mol of that top, ωB97M-V at 25 °C settles it for all methods. Every method's barrier is along the path that is lowest by ωB97M-V, which needn't be its own lowest. Rates are Eyring's, with no tunnelling or recrossing. The continuum is that of pure water at 25 °C at every temperature, which is a rough stand-in for a hot or concentrated bath, and its own entropy is counted in the energy. Bringing molecules together costs a gas's entropy here, so a barrier from the separate reactants probably grows too fast with temperature, by roughly 15 kJ/mol in 100 K, and these rates give no reliable activation energy."}, "known_errors": "These calculations missed their check against measurements, in every method. On 31 measured rates of molecules in water, ωB97M-V's barriers are 13 kJ/mol (17%) off on average, which is over a hundredfold in rate. It orders 49 of 53 clearly different pairs of molecules' rates rightly, but its differences are about as far off as the measured ones are large. Against 19 etch rates of Si, Ge and their compounds, each taken as one site's barrier, it's 27 kJ/mol (30%) off, and orders only 16 of 21 clear pairs rightly, so it doesn't predict selectivities. Its 22 activation energies are 30 kJ/mol (51%) too low on average. No molecule tested an oxidation, fluoride's attack on Si, or any bond of Si or Ge but Si–O, and nothing tested HfO₂, ZrO₂, a low-k film or any III–V compound but AlN. For Si–Si and Si–H bonds, ωB97M-V's barriers are 4 kJ/mol (5%) off on average against five etch rates of silicon, in baths with no oxidant. In our own tests, three new searches in place of the one, with an earlier and less thorough way of following them up, moved 102 barriers by 4 kJ/mol (6%) on average, 13 of them by over 10, and by at most 26. Converging and vibrating the structures again in a triple-zeta basis on every atom moved 21 smaller cases' barriers by 1.2 kJ/mol (1.4%) on average, and by at most 4. The forces leave out the grid's response. Adding it, on a finer grid, moved 34 structures' free energies by 0.3 kJ/mol on average (0.4% of a typical barrier), and by at most 3.", "separate_reactants": {"about": "The zero of every level is the cluster alone at 1 mol/L, and the etchant together with its waters at 1 mol/L, each in the continuum. The etchant's waters are arranged as in a further search, for forms with fewer hydrogen bonds, whose softer vibrations lower the free energy. ", "cluster": {"centre": "Si2", "centre's_charge": 1.08, "centre's_neighbours": [{"atoms": "Si2–Si5", "group": "SiH₃, which leaves", "length_ang": 2.353, "bond_order": 0.93, "charge": 0.33}, {"atoms": "Si2–O1", "group": "OH", "length_ang": 1.664, "bond_order": 0.75, "charge": -0.91, "hydrogen_bonds_accepted": 0, "angle_from_the_leaving_atom": 111}, {"atoms": "Si2–O3", "group": "OH", "length_ang": 1.664, "bond_order": 0.75, "charge": -0.91, "hydrogen_bonds_accepted": 0, "angle_from_the_leaving_atom": 104}, {"atoms": "Si2–Si4", "group": "SiH₃", "length_ang": 2.353, "bond_order": 0.93, "charge": 0.33, "angle_from_the_leaving_atom": 115}], "highest_filled_eV": -9.265, "lowest_empty_eV": 0.773}, "etchant_with_its_waters": {"molecules": "HO₂⁻ + 3 H₂O", "highest_filled_eV": -8.871, "imaginary_modes_counted_as_real_per_cm": ["54i"]}}, "mechanism": "associative: the centre takes a new group, and the bond breaks afterwards", "lowest_path_found": [{"point": "the reactants' complex", "molecules": "Si₃H₇O₂⁻ + H₂O₂ + 3 H₂O", "free_energy_at_25_C_kJ_per_mol": {"ωB97M-V": -0.5, "PBE0-D3(BJ)": -6.0, "r²SCAN-D4": -9.9, "LC-ωPBE-D3(BJ)": 3.0, "CCSD(T)": 0.0, "ωB97M-V in C-PCM": -7.3}, "energy_without_thermal_terms_by_ωB97M-V_kJ_per_mol": -77.4, "centre": "Si2", "centre's_charge": 1.09, "centre's_neighbours": [{"atoms": "Si2–Si5", "group": "SiH₃, which leaves", "length_ang": 2.364, "bond_order": 0.91, "charge": 0.29}, {"atoms": "Si2–O1", "group": "O", "length_ang": 1.614, "bond_order": 0.9, "charge": -1.02, "hydrogen_bonds_accepted": 3, "angle_from_the_leaving_atom": 113}, {"atoms": "Si2–O3", "group": "OH", "length_ang": 1.678, "bond_order": 0.71, "charge": -0.94, "hydrogen_bonds_accepted": 0, "angle_from_the_leaving_atom": 105}, {"atoms": "Si2–Si4", "group": "SiH₃", "length_ang": 2.371, "bond_order": 0.88, "charge": 0.26, "angle_from_the_leaving_atom": 110}]}, {"point": "saddle 1", "what": "Between the two ends of its descents, Si2–O6 forms.", "unstable_mode_per_cm": "80i", "that_mode_mostly_changes": ["Si2–O6"], "free_energy_at_25_C_kJ_per_mol": {"ωB97M-V": 25.5, "PBE0-D3(BJ)": 31.6, "r²SCAN-D4": 23.1, "LC-ωPBE-D3(BJ)": 35.1, "CCSD(T)": 30.9, "ωB97M-V in C-PCM": 21.1}, "energy_without_thermal_terms_by_ωB97M-V_kJ_per_mol": -50.6, "centre": "Si2", "centre's_charge": 1.1, "centre's_neighbours": [{"atoms": "Si2–Si5", "group": "SiH₃, which leaves", "length_ang": 2.348, "bond_order": 0.92, "charge": 0.31}, {"atoms": "Si2–O1", "group": "OH", "length_ang": 1.673, "bond_order": 0.72, "charge": -0.93, "hydrogen_bonds_accepted": 0, "angle_from_the_leaving_atom": 120}, {"atoms": "Si2–O3", "group": "OH", "length_ang": 1.71, "bond_order": 0.66, "charge": -0.94, "hydrogen_bonds_accepted": 0, "angle_from_the_leaving_atom": 97}, {"atoms": "Si2–Si4", "group": "SiH₃", "length_ang": 2.347, "bond_order": 0.91, "charge": 0.29, "angle_from_the_leaving_atom": 116}, {"atoms": "Si2–O6", "group": "O(O)", "length_ang": 2.361, "bond_order": 0.2, "charge": -0.55, "hydrogen_bonds_accepted": 2, "angle_from_the_leaving_atom": 78}]}, {"point": "intermediate 1", "what": "an adduct", "molecules": "Si₃H₉O₄⁻ + 3 H₂O", "free_energy_at_25_C_kJ_per_mol": {"ωB97M-V": 6.1, "PBE0-D3(BJ)": 10.7, "r²SCAN-D4": -0.9, "LC-ωPBE-D3(BJ)": 24.1, "CCSD(T)": 10.1, "ωB97M-V in C-PCM": -4.0}, "energy_without_thermal_terms_by_ωB97M-V_kJ_per_mol": -70.9, "centre": "Si2", "centre's_charge": 1.23, "centre's_neighbours": [{"atoms": "Si2–Si5", "group": "SiH₃, which leaves", "length_ang": 2.398, "bond_order": 0.81, "charge": 0.23}, {"atoms": "Si2–O1", "group": "OH", "length_ang": 1.697, "bond_order": 0.68, "charge": -0.93, "hydrogen_bonds_accepted": 0, "angle_from_the_leaving_atom": 124}, {"atoms": "Si2–O3", "group": "OH", "length_ang": 1.686, "bond_order": 0.7, "charge": -0.94, "hydrogen_bonds_accepted": 0, "angle_from_the_leaving_atom": 120}, {"atoms": "Si2–Si4", "group": "SiH₃", "length_ang": 2.449, "bond_order": 0.76, "charge": 0.17, "angle_from_the_leaving_atom": 91}, {"atoms": "Si2–O6", "group": "O(O)", "length_ang": 1.84, "bond_order": 0.47, "charge": -0.55, "hydrogen_bonds_accepted": 1, "angle_from_the_leaving_atom": 82}], "imaginary_modes_counted_as_real_per_cm": ["20i"]}, {"point": "saddle 2", "what": "Between the two ends of its descents, Si2–Si5 breaks and H11 moves from O1 to Si5.", "unstable_mode_per_cm": "58i", "that_mode_mostly_changes": ["Si2–Si5", "Si5–H11"], "free_energy_at_25_C_kJ_per_mol": {"ωB97M-V": 24.5, "PBE0-D3(BJ)": 33.6, "r²SCAN-D4": 27.6, "LC-ωPBE-D3(BJ)": 49.8, "CCSD(T)": 32.9, "ωB97M-V in C-PCM": 15.1}, "energy_without_thermal_terms_by_ωB97M-V_kJ_per_mol": -47.6, "centre": "Si2", "centre's_charge": 1.46, "centre's_neighbours": [{"atoms": "Si2–Si5", "group": "SiH₃, which leaves", "length_ang": 3.373, "bond_order": 0.15, "charge": -0.28}, {"atoms": "Si2–O1", "group": "OH", "length_ang": 1.671, "bond_order": 0.68, "charge": -0.86, "hydrogen_bonds_accepted": 2, "angle_from_the_leaving_atom": 76}, {"atoms": "Si2–O3", "group": "OH", "length_ang": 1.651, "bond_order": 0.75, "charge": -0.9, "hydrogen_bonds_accepted": 0, "angle_from_the_leaving_atom": 81}, {"atoms": "Si2–Si4", "group": "SiH₃", "length_ang": 2.333, "bond_order": 0.91, "charge": 0.32, "angle_from_the_leaving_atom": 75}, {"atoms": "Si2–O6", "group": "O(O)", "length_ang": 1.688, "bond_order": 0.68, "charge": -0.57, "hydrogen_bonds_accepted": 0, "angle_from_the_leaving_atom": 175}], "other_changing_bonds": [{"atoms": "Si5–H11", "length_ang": 2.616, "bond_order": 0.06}]}, {"point": "the products' complex", "molecules": "Si₂H₅O₄⁻ + SiH₄ + 3 H₂O", "free_energy_at_25_C_kJ_per_mol": {"ωB97M-V": -96.3, "PBE0-D3(BJ)": -76.9, "r²SCAN-D4": -96.2, "LC-ωPBE-D3(BJ)": -78.6, "CCSD(T)": -90.6, "ωB97M-V in C-PCM": -103.3}, "energy_without_thermal_terms_by_ωB97M-V_kJ_per_mol": -165.4, "centre": "Si2", "centre's_charge": 1.5, "centre's_neighbours": [{"atoms": "Si2–Si5", "group": "SiH₄, which leaves", "length_ang": 4.119, "bond_order": 0, "charge": 0.57}, {"atoms": "Si2–O1", "group": "OH", "length_ang": 1.648, "bond_order": 0.74, "charge": -0.93, "hydrogen_bonds_accepted": 0}, {"atoms": "Si2–O3", "group": "O", "length_ang": 1.59, "bond_order": 0.98, "charge": -1.08, "hydrogen_bonds_accepted": 2}, {"atoms": "Si2–Si4", "group": "SiH₃", "length_ang": 2.349, "bond_order": 0.88, "charge": 0.26}, {"atoms": "Si2–O6", "group": "O(O)", "length_ang": 1.723, "bond_order": 0.6, "charge": -0.58, "hydrogen_bonds_accepted": 0}]}], "barrier": {"at_25_C_kJ_per_mol": {"ωB97M-V": 25.9, "PBE0-D3(BJ)": 39.6, "r²SCAN-D4": 37.5, "LC-ωPBE-D3(BJ)": 49.8, "CCSD(T)": 32.9, "ωB97M-V in C-PCM": 28.4}, "range_over_the_methods_kJ_per_mol": 23.9, "that_range_as_percent_of_ωB97M-V's_barrier": 92, "by_ωB97M-V_it_runs": "from the reactants' complex to saddle 1", "its_parts_by_ωB97M-V_kJ_per_mol": {"energy_in_a_vacuum": 41.9, "the_continuum": -15.1, "zero_point_energy": -1.1, "thermal_enthalpy": -1.1, "minus_T_times_entropy": 1.2}, "the_same_rise_by_the_structures'_B3LYP-D4_kJ_per_mol": 41.3}, "rates": [{"celsius": 25, "barrier_by_ωB97M-V_kJ_per_mol": 25.9, "log10_of_the_rate_per_second_with_1_mol_per_L_of_etchant": {"ωB97M-V": 8.2, "PBE0-D3(BJ)": 5.8, "r²SCAN-D4": 6.2, "LC-ωPBE-D3(BJ)": 4.1, "CCSD(T)": 7.0, "ωB97M-V in C-PCM": 7.8}, "log10_of_the_dilute_rate_constant_from_the_separate_reactants_by_ωB97M-V_L_per_mol_s": 8.3}, {"celsius": 80, "barrier_by_ωB97M-V_kJ_per_mol": 36.8, "log10_of_the_rate_per_second_with_1_mol_per_L_of_etchant": {"ωB97M-V": 7.4, "PBE0-D3(BJ)": 6.2, "r²SCAN-D4": 7.1, "LC-ωPBE-D3(BJ)": 3.8, "CCSD(T)": 6.3, "ωB97M-V in C-PCM": 8.1}}], "another_path": {"mechanism": "associative: the centre takes a new group, and the bond breaks afterwards", "points": ["the reactants' complex", "saddle 1", "intermediate 1", {"point": "saddle 3", "what": "Between the two ends of its descents, Si2–Si5 breaks.", "unstable_mode_per_cm": "82i", "that_mode_mostly_changes": ["Si2–Si5"], "free_energy_at_25_C_kJ_per_mol": {"ωB97M-V": 26.4, "PBE0-D3(BJ)": 34.1, "r²SCAN-D4": 29.6, "LC-ωPBE-D3(BJ)": 50.2, "CCSD(T)": 35.8, "ωB97M-V in C-PCM": 14.1}, "energy_without_thermal_terms_by_ωB97M-V_kJ_per_mol": -51.4, "centre": "Si2", "centre's_charge": 1.42, "centre's_neighbours": [{"atoms": "Si2–Si5", "group": "SiH₃, which leaves", "length_ang": 3.192, "bond_order": 0.24, "charge": -0.23}, {"atoms": "Si2–O1", "group": "OH", "length_ang": 1.667, "bond_order": 0.71, "charge": -0.87, "hydrogen_bonds_accepted": 1, "angle_from_the_leaving_atom": 80}, {"atoms": "Si2–O3", "group": "OH", "length_ang": 1.667, "bond_order": 0.71, "charge": -0.88, "hydrogen_bonds_accepted": 1, "angle_from_the_leaving_atom": 82}, {"atoms": "Si2–Si4", "group": "SiH₃", "length_ang": 2.324, "bond_order": 0.92, "charge": 0.32, "angle_from_the_leaving_atom": 77}, {"atoms": "Si2–O6", "group": "O(O)", "length_ang": 1.712, "bond_order": 0.61, "charge": -0.57, "hydrogen_bonds_accepted": 0, "angle_from_the_leaving_atom": 174}]}, {"point": "intermediate 2", "what": "an intermediate with the bond broken and a new group on the centre", "molecules": "Si₂H₆O₄ + SiH₃⁻ + 3 H₂O", "free_energy_at_25_C_kJ_per_mol": {"ωB97M-V": 5.8, "PBE0-D3(BJ)": 13.2, "r²SCAN-D4": 4.2, "LC-ωPBE-D3(BJ)": 30.2, "CCSD(T)": 13.1, "ωB97M-V in C-PCM": -7.8}, "energy_without_thermal_terms_by_ωB97M-V_kJ_per_mol": -61.0, "centre": "Si2", "centre's_charge": 1.5, "centre's_neighbours": [{"atoms": "Si2–Si5", "group": "SiH₃, which leaves", "length_ang": 4.127, "bond_order": 0, "charge": -0.25}, {"atoms": "Si2–O1", "group": "OH", "length_ang": 1.636, "bond_order": 0.8, "charge": -0.92, "hydrogen_bonds_accepted": 0, "angle_from_the_leaving_atom": 145}, {"atoms": "Si2–O3", "group": "OH", "length_ang": 1.638, "bond_order": 0.76, "charge": -0.92, "hydrogen_bonds_accepted": 1, "angle_from_the_leaving_atom": 46}, {"atoms": "Si2–Si4", "group": "SiH₃", "length_ang": 2.34, "bond_order": 0.92, "charge": 0.31, "angle_from_the_leaving_atom": 72}, {"atoms": "Si2–O7", "group": "O(O)", "length_ang": 1.697, "bond_order": 0.63, "charge": -0.58, "hydrogen_bonds_accepted": 0, "angle_from_the_leaving_atom": 102}], "imaginary_modes_counted_as_real_per_cm": ["5i"]}, {"point": "saddle 4", "what": "Between the two ends of its descents, H12 moves from O3 to Si5.", "unstable_mode_per_cm": "885i", "that_mode_mostly_changes": ["Si5–H12", "O3–H12"], "free_energy_at_25_C_kJ_per_mol": {"ωB97M-V": 9.8, "PBE0-D3(BJ)": 13.9, "r²SCAN-D4": 0.7, "LC-ωPBE-D3(BJ)": 31.0, "CCSD(T)": 17.3, "ωB97M-V in C-PCM": -2.9}, "energy_without_thermal_terms_by_ωB97M-V_kJ_per_mol": -51.7, "centre": "Si2", "centre's_charge": 1.5, "centre's_neighbours": [{"atoms": "Si2–Si5", "group": "SiH₃, which leaves", "length_ang": 4.098, "bond_order": 0, "charge": -0.09}, {"atoms": "Si2–O1", "group": "OH", "length_ang": 1.643, "bond_order": 0.78, "charge": -0.93, "hydrogen_bonds_accepted": 0, "angle_from_the_leaving_atom": 136}, {"atoms": "Si2–O3", "group": "OH", "length_ang": 1.621, "bond_order": 0.82, "charge": -0.96, "hydrogen_bonds_accepted": 1, "angle_from_the_leaving_atom": 42}, {"atoms": "Si2–Si4", "group": "SiH₃", "length_ang": 2.342, "bond_order": 0.91, "charge": 0.29, "angle_from_the_leaving_atom": 73}, {"atoms": "Si2–O7", "group": "O(O)", "length_ang": 1.702, "bond_order": 0.63, "charge": -0.58, "hydrogen_bonds_accepted": 0, "angle_from_the_leaving_atom": 112}], "other_changing_bonds": [{"atoms": "O3–H12", "length_ang": 1.161, "bond_order": 0.46}, {"atoms": "Si5–H12", "length_ang": 1.924, "bond_order": 0.45}]}, "the products' complex"], "barrier_at_25_C_kJ_per_mol": {"ωB97M-V": 26.9, "PBE0-D3(BJ)": 40.2, "r²SCAN-D4": 39.5, "LC-ωPBE-D3(BJ)": 50.2, "CCSD(T)": 35.8, "ωB97M-V in C-PCM": 28.4}}, "net_reaction": {"about": "That bond's reaction with the neutral reagent, between separate molecules in the continuum with no explicit water, each at 1 mol/L but for water, which is pure. Against eight measured equilibria, ωB97M-V's net reactions are 28 kJ/mol (109%) too favourable for the four in which HF replaces a borate's OH, and 6 (47%) off on average for the rest.", "smiles": "OO + O[Si](O)([SiH3])[SiH3] >> OO[Si](O)(O)[SiH3] + [SiH4]", "free_energy_at_25_C_kJ_per_mol": {"ωB97M-V": -104.7, "PBE0-D3(BJ)": -83.1, "r²SCAN-D4": -102.9, "LC-ωPBE-D3(BJ)": -87.5, "CCSD(T)": -101.2, "ωB97M-V in C-PCM": -109.2}, "energy_without_thermal_terms_by_ωB97M-V_kJ_per_mol": -101.2}, "starts_in_the_search": 9136, "series": ["Si–SiH₃, with OH or SiH₃ on the centre, in which what changes is the number of SiH₃ groups on the centre", "Si(SiH₃)–SiH₃, with H or OH on the centre, in which what changes is the number of OH groups on the centre", "Si(SiH₃)–SiH₃, with OH or F on the centre, in which what changes is the number of F groups on the centre", "M(OH)₂ with two M′H₃ groups, one of which leaves, in which what changes is the elements M and M′", "Si(SiH₃)(OH)₂–SiH₃ with each etchant"], "structures_ang": {"the separate cluster": ["O -1.272 -1.494 0.429", "Si -0.250 -0.180 0.429", "O -0.117 0.490 1.946", "Si -1.259 1.321 -1.077", "Si 1.951 -0.820 -0.104", "H -1.014 -2.288 0.924", "H -0.899 0.903 2.347", "H -2.605 1.724 -0.587", "H -0.422 2.542 -1.217", "H -1.409 0.693 -2.417", "H 2.867 0.349 -0.034", "H 1.998 -1.378 -1.482", "H 2.433 -1.861 0.844"], "the reactants' complex": ["O 0.477 -0.774 0.205", "Si 0.321 0.232 -1.047", "O 1.405 1.508 -0.933", "Si -1.856 1.168 -1.115", "Si 0.818 -0.806 -3.112", "O 1.977 0.235 2.087", "O 1.702 1.632 1.844", "O -1.485 -0.751 1.964", "O 1.148 -3.309 -0.233", "O -0.780 1.724 2.841", "H 0.369 -3.711 -0.646", "H 1.574 1.764 0.004", "H -2.129 2.018 0.080", "H -2.921 0.126 -1.170", "H -2.039 2.036 -2.315", "H 2.201 -1.364 -3.139", "H 0.700 0.144 -4.255", "H -0.123 -1.930 -3.378", "H 0.788 1.747 2.239", "H -0.742 -0.830 1.290", "H -1.312 -1.444 2.619", "H 1.433 -0.222 1.359", "H 0.885 -2.358 -0.072", "H -1.096 0.822 2.569", "H -1.316 2.339 2.316"], "saddle 1": ["O 1.540 -0.178 -1.893", "Si 1.828 -0.473 -0.271", "O 3.530 -0.626 -0.318", "Si 1.051 -2.554 0.487", "Si 1.733 1.296 1.270", "O -0.492 -0.055 -0.148", "O -1.056 -0.512 -1.419", "O -2.956 1.438 -1.986", "O -2.262 -0.884 1.642", "O -1.555 2.381 0.149", "H 0.576 -0.223 -2.083", "H 3.880 -1.294 -0.927", "H 2.128 -3.588 0.559", "H -0.025 -3.124 -0.369", "H 0.502 -2.432 1.868", "H 0.632 1.126 2.256", "H 2.997 1.428 2.052", "H 1.517 2.600 0.581", "H -1.743 0.166 -1.640", "H -2.599 1.947 -1.216", "H -3.846 1.163 -1.718", "H -1.830 -1.556 2.188", "H -1.561 -0.602 0.982", "H -1.077 1.503 0.070", "H -0.908 3.051 -0.116"], "intermediate 1": ["O 2.390 -1.039 -1.154", "Si 0.731 -0.703 -1.039", "O 0.268 0.887 -1.356", "Si 0.450 -1.289 -3.401", "Si -0.916 -2.330 -0.413", "O 0.836 -0.471 0.783", "O 1.893 0.446 1.270", "O 0.416 2.690 0.792", "O -1.204 -0.102 2.513", "O -1.583 2.572 2.605", "H 2.866 -0.882 -0.323", "H 0.229 1.508 -0.597", "H 1.134 -0.370 -4.373", "H -0.979 -1.303 -3.867", "H 0.955 -2.653 -3.775", "H -0.763 -3.522 -1.303", "H -2.277 -1.790 -0.720", "H -0.993 -2.873 0.976", "H 1.456 1.330 1.182", "H 0.785 3.579 0.675", "H -0.331 2.773 1.441", "H -1.511 1.581 2.631", "H -0.452 -0.258 1.880", "H -0.938 -0.536 3.337", "H -2.460 2.754 2.235"], "saddle 2": ["O -0.361 -0.668 0.107", "Si 0.216 0.528 -0.907", "O -0.498 0.507 -2.395", "Si 2.515 0.917 -0.822", "Si 1.618 -2.286 -2.127", "O -0.375 1.948 -0.212", "O -1.835 2.004 -0.171", "O -3.061 -0.983 1.006", "O -0.106 -0.134 2.844", "O -2.287 1.433 2.411", "H 0.033 -1.518 -0.194", "H -0.272 -0.255 -2.952", "H 2.822 2.330 -0.450", "H 3.135 0.035 0.199", "H 3.133 0.660 -2.146", "H 1.482 -2.057 -3.630", "H 3.131 -2.439 -2.079", "H 1.257 -3.768 -2.118", "H -2.012 1.851 0.801", "H -3.086 -0.190 1.573", "H -2.163 -0.940 0.619", "H 0.741 0.317 2.979", "H -0.104 -0.397 1.896", "H -2.454 2.140 3.051", "H -1.469 0.964 2.715"], "the products' complex": ["O -0.500 -1.195 -0.852", "Si -0.141 -0.874 0.724", "O 0.905 0.294 0.990", "Si -2.170 -0.606 1.876", "Si -2.187 1.608 -1.848", "O 0.516 -2.399 1.187", "O 0.874 -2.403 2.599", "O 1.998 1.624 -0.977", "O 1.295 -0.339 -2.708", "O 2.932 -0.661 2.353", "H 0.151 -0.923 -1.552", "H 1.734 -1.898 2.599", "H -3.207 -1.579 1.430", "H -2.729 0.759 1.673", "H -1.994 -0.792 3.344", "H -3.134 0.590 -1.335", "H -1.460 1.077 -3.025", "H -2.953 2.813 -2.259", "H -1.226 1.987 -0.788", "H 1.558 1.146 -0.202", "H 1.477 2.430 -1.106", "H 1.588 0.451 -2.182", "H 0.807 0.026 -3.462", "H 3.628 -0.936 1.738", "H 2.236 -0.201 1.785"], "saddle 3": ["O -0.418 -0.933 0.462", "Si -0.184 0.156 -0.778", "O 1.295 0.926 -0.779", "Si -1.185 -0.378 -2.807", "Si 1.570 -2.298 -1.822", "O -0.981 1.529 -0.137", "O -2.388 1.236 0.066", "O 1.990 1.940 1.750", "O 0.153 0.210 2.957", "O -2.342 1.291 2.745", "H -0.097 -1.833 0.286", "H 1.976 0.358 -1.181", "H -0.252 -0.054 -3.917", "H -1.518 -1.825 -2.853", "H -2.452 0.376 -3.060", "H 1.428 -3.071 -3.122", "H 3.048 -2.557 -1.563", "H 1.006 -3.355 -0.873", "H -2.438 1.251 1.066", "H 2.913 1.715 1.942", "H 1.837 1.617 0.833", "H 0.829 0.856 2.648", "H -0.016 -0.331 2.155", "H -2.356 2.204 3.070", "H -1.418 0.968 2.913"], "intermediate 2": ["O 1.370 1.112 0.733", "Si 0.032 0.169 0.712", "O -1.005 0.640 -0.465", "Si -0.901 0.130 2.858", "Si -4.076 0.151 0.329", "O 1.474 -1.950 1.052", "O 0.440 -1.393 0.191", "O 3.548 -1.407 -0.537", "O 2.632 0.930 -1.667", "O 0.234 0.804 -2.934", "H 1.906 1.157 -0.100", "H -2.021 0.489 -0.276", "H -1.552 1.430 3.162", "H -1.917 -0.949 2.951", "H 0.151 -0.119 3.880", "H -4.507 -1.265 0.695", "H -5.250 0.490 -0.584", "H -4.590 0.846 1.585", "H 2.290 -1.794 0.489", "H 3.272 -0.596 -1.027", "H 3.671 -2.086 -1.218", "H 3.208 1.615 -2.038", "H 1.826 0.893 -2.248", "H 0.087 -0.021 -3.421", "H -0.320 0.724 -2.121"], "saddle 4": ["O 1.357 1.001 0.625", "Si 0.045 0.016 0.710", "O -1.032 0.265 -0.476", "Si -0.849 0.217 2.865", "Si -4.006 0.486 0.313", "O 1.639 -1.967 1.273", "O 0.535 -1.585 0.402", "O 3.606 -1.515 -0.482", "O 2.541 0.645 -1.815", "O 0.097 0.319 -2.954", "H 1.866 0.991 -0.224", "H -2.157 0.351 -0.200", "H -1.365 1.593 3.092", "H -1.974 -0.739 3.046", "H 0.178 -0.069 3.903", "H -5.003 1.090 -0.658", "H -4.331 1.298 1.552", "H -4.733 -0.801 0.656", "H 2.416 -1.839 0.655", "H 3.728 -2.262 -1.088", "H 3.266 -0.778 -1.045", "H 3.091 1.306 -2.262", "H 1.711 0.556 -2.355", "H -0.219 1.098 -3.435", "H -0.407 0.321 -2.098"]}, "run_times": ["search by a learned potential (OrbMol-v2) plus a model of solvation (25 atoms): 667 s on 32 vCPUs (AMD EPYC).", "convergence of saddles, with the descents to their ends, by B3LYP-D4 in C-PCM water, in PySCF, 4 runs (25 atoms): 515 to 753 s each on 8 vCPUs (AMD EPYC, Intel Xeon).", "relaxation of the lowest candidates by B3LYP-D4 in C-PCM water, in PySCF, 4 runs (25 atoms): 281 to 448 s each on 8 vCPUs (AMD EPYC, Intel Xeon).", "vibrations by B3LYP-D4 in C-PCM water, in PySCF, 8 runs (25 atoms): 550 to 855 s each on 16 vCPUs (AMD EPYC).", "search by a learned potential (OrbMol-v2) plus a model of solvation, 3 runs (12 to 13 atoms): 25 to 329 s each on 16 vCPUs (AMD EPYC).", "relaxation of the lowest candidates by B3LYP-D4 in C-PCM water, in PySCF, 5 runs (4 to 13 atoms): 15 to 236 s each on 4 vCPUs (AMD EPYC).", "vibrations by B3LYP-D4 in C-PCM water, in PySCF, 5 runs (4 to 13 atoms): 13 to 368 s each on 4 vCPUs (AMD EPYC).", "search by a learned potential (OrbMol-v2) plus a model of solvation, 2 runs (4 to 5 atoms): 16 to 60 s each on 4 vCPUs (AMD EPYC).", "def2-TZVPD single points in PySCF, in four functionals in SMD water, and in ωB97M-V also in C-PCM and a vacuum, 13 runs (4 to 25 atoms): 22 to 1,145 s each on 4 vCPUs (AMD EPYC, Intel Xeon)."]}